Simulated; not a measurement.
{"formula": "Sc5P4S", "space_group": "I4/m", "property": "relaxed structure and formation energy", "method": {"name": "r²SCAN", "program": "dft", "known_error": "On compounds other than oxides and halides in our tests, it missed measured formation enthalpies by 0.06 eV per atom and volumes by 1.6% on average. Its competing phases and elements may have used any of our builds. Put on one zero, their energies agreed within 0.13 meV per atom in nine of ten, but about one magnetic run in fifty ended in another state."}, "notes": ["A learned potential took the relaxation's first steps, and DFT finished it. No distortion of lower symmetry was looked for, except any that an order of spins or orbitals brings, so the crystal may be unstable against one.", "The hull is built from a list of measured and predicted phases of these elements, in the same method. Most of those were relaxed by a learned potential and then loosely by DFT, which in a few left the potential's cell as it was.", "In our tests the cohesive energies of 22 transition metals missed by 0.4 eV per atom on average, and a compound carries its elements' errors in proportion.", "The states at the Fermi level are averaged over about 0.1 eV.", "A label such as Sc1 counts that element's sites, in the structure's order.", "The formation energy is relative to hcp Sc (ferromagnetic in r²SCAN, unlike the real metal; the moments lower that metal by about 40 meV per Sc atom), black P (measured enthalpies usually start from red P or else from white P, which lies higher) and orthorhombic S₈.", "Our list of phases has no other structure of this formula, so none was compared."], "values": {"formation_energy_eV_per_atom": -1.831, "energy_above_hull_meV_per_atom": 0, "cohesive_energy_eV_per_atom": 5.49, "band_gap_eV": 0.0, "states_at_fermi_level_per_eV_per_atom": 0.19, "unenhanced_sommerfeld_coefficient_mJ_per_K2_per_mol_of_atoms": 0.45, "density_g_per_cm3": 3.4, "volume_Å3_per_atom": 18.57, "magnetic_order": "none", "dimensions_of_bonding": 3, "is_polar": false, "nearest_neighbours_Å": {"Sc–P": 2.62, "Sc–S": 2.65}, "neighbours": {"Sc1": "4 P at 2.64 Å and 2 S at 2.65 Å [ScP₄S₂ octahedron]", "Sc2": "5 P at 2.62 to 2.66 Å and 1 S at 2.69 Å [ScP₅S octahedron]", "P": "6 Sc at 2.62 to 2.66 Å", "S": "6 Sc (2 at 2.65 and 4 at 2.69 Å)"}, "shortest_distances_of_other_pairs_Å": {"Sc–Sc": 3.7}, "lowest_mixture_of_other_formulas": [{"formula": "Sc6P5S", "space_group": "C2/m", "share_of_atoms": 0.8, "formation_energy_eV_per_atom": -1.812, "structure_is_from": "Alexandria"}, {"formula": "Sc3P2S", "space_group": "Immm", "share_of_atoms": 0.2, "formation_energy_eV_per_atom": -1.899, "structure_is_from": "OQMD"}], "energy_above_that_mixture_meV_per_atom": -1}, "structure": {"cell": {"a": 8.378, "c": 5.292}, "sites": [["Sc", "2a", 0, 0, 0], ["Sc", "8h", 0.1961, 0.3983, 0], ["P", "8h", 0.1008, 0.7013, 0], ["S", "2b", 0, 0, 0.5]], "relaxed_in": "r²SCAN", "before_relaxation": {"source": "a calculated one from the Alexandria database", "space_group": "I4/m", "cell": {"a": 8.371, "c": 5.295}, "sites": [["Sc", "2a", 0, 0, 0], ["Sc", "8h", 0.1966, 0.3984, 0], ["P", "8h", 0.1006, 0.7012, 0], ["S", "2b", 0, 0, 0.5]]}}, "notes_on_the_results": {"notes": ["Through its 4 P and 2 S, Sc1 shares edges with 12 Sc, and corners with 6 Sc (Sc–S/P–Sc 179 to 180°). Through its 5 P and 1 S, Sc2 shares edges with 12 Sc, and corners with 6 Sc (Sc–P/S–Sc 178 to 180°).", "The relaxed crystal is itself among the listed phases, one from Alexandria.", "No lower state came from starting with parallel spins."]}, "run_times": {"relaxation_and_ground_state": ["The learned potential PET-MAD, first guess at the structure, which DFT may not use (10 atoms): 10 s on 4 vCPUs (AMD EPYC).", "r²SCAN single point, 5 runs (10 atoms): from 5 s (45 k-points, spin-polarised) to 19 s (500 k-points) on 4 vCPUs, summing to 51 s.", "r²SCAN relaxation (10 atoms, 256 k-points, 4 steps): 10 s on 4 vCPUs (AMD EPYC 9R45).", "r²SCAN single point with band energies (10 atoms, 256 k-points, bands at 191 k-points): 24 s on 4 vCPUs (Intel Xeon 6975P-C).", "Together these used 6.3 vCPU-minutes."]}}